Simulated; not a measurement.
{"formula": "CdInSbTe", "space_group": "R3m", "property": "point defect", "of": {"defect": "Y on Cd's site"}, "method": {"name": "r²SCAN+rVV10 supercell at one k-point, searched from several starting structures in PBEsol, corrected for its size, and set against HSE06's band edges", "program": "VASP 6.6.1, with our DFT code for the band edges and the permittivity, and pydefect 0.10.1 for the correction", "known_error": "Twenty donors' levels were 0.15 eV from measured ones on average, but the seven deeper than 0.1 eV were 0.4 off and the worst 1.4; formation energies were 0.5 eV off for Schottky and Frenkel pairs, nearly all in halides, and a like calculation of neutral oxygen vacancies was 0.8 eV off."}, "notes": ["Only the nearest neighbours are listed, so longer bonds may be left out.", "The remaining notes are on the crystal's structure and ground state.", "The ground state's two gaps alone don't show whether spin–orbit coupling has inverted the bands.", "Without spin–orbit coupling, a narrow gap in r²SCAN+rVV10 of a compound of Sb, Te, Hg or Tl can be too wide as well as too narrow.", "With spin–orbit coupling a gap in r²SCAN+rVV10 is usually too narrow, unless the bands are inverted, so it needn't be nearer the real one than the gap without."], "caution": "Some of these results are doubtful; see the notes after them.", "values": {"host_band_gap_eV": 0.81, "stable_charges": [1, 0], "transition_levels": [{"charges": "+1/0", "above_valence_band_eV": 0.81, "below_conduction_band_eV": 0.0, "kind": "shallow donor"}], "formation_energy_with_fermi_level_at_valence_band_top_eV": {"+1": 0.78, "0": 1.58}, "formation_energy_with_fermi_level_in_mid_gap_eV": 1.18, "growth_for_these_energies": {"favours_the_defect": "most", "chemical_potentials_from_elements_at_0_K_eV": {"Y": -2.66, "Cd": 0.0}, "in_equilibrium_with": ["the phases into which the crystal would decompose, in its place", "elemental Cd", "solid CdTe from the Materials Project", "solid Y₂Te₃ from the Materials Project"]}}, "structure": {"cell": {"a": 4.605, "c": 22.666}, "sites": [["Cd", "3a", 0, 0, 0], ["In", "3a", 0, 0, 0.4961], ["Sb", "3a", 0, 0, 0.123], ["Te", "3a", 0, 0, 0.6217]], "relaxed_in": "r²SCAN+rVV10", "starting_structure": "a calculated one, made by putting other elements into a structure from the Materials Project or the Crystallography Open Database and relaxing it with the learned potential PET-OMat"}, "ground_state": {"method": "r²SCAN+rVV10", "program": "our DFT code", "energy_above_hull_meV_per_atom": 17, "magnetic_order": "none"}, "notes_on_the_results": {"notes": ["Charges from +1 to −1 were calculated, in a supercell of 48 atoms whose images lie 12.2 Å apart. There, at one mean-value k-point, away from Γ, VASP relaxed eight defect structures with PBEsol, and then, with r²SCAN+rVV10, the best at each charge that the defect held. A relaxation stops, often at its first step in the second functional, once it is predicted to gain under 4 meV more in the first or 8 meV in the second, and that gain is counted. One that runs out of steps may have up to 50 meV left. The size correction (after Kumagai and Oba) uses a static permittivity of 13.3 to 13.8 by axis. Across a direct gap of only 0.54 eV that permittivity may be too large, and so the correction too small.", "Aligned by the mean electrostatic potential, HSE06's valence-band top lies 0.15 eV below r²SCAN+rVV10's, and its conduction-band bottom 0.15 eV above r²SCAN+rVV10's, whose gap is 0.51 eV with the supercell's settings. These values leave out spin–orbit coupling, which narrows the ground state's gap by 0.23 eV. Unless it is said below, a deep level stays put while those edges move, so its depth changes by that edge's shift.", "The level (+1/0) is shallow: no deeper state of its electron was found by a search that began in PBEsol, and a hydrogen-like model with a calculated band mass of 0.067 free-electron masses binds it by under 0.01 eV.", "At a charge of +1, it has 3 Te at 2.94 Å and 1 Sb at 2.98 Å, where Cd had 1 Sb at 2.79 Å and 3 Te at 2.85 Å.", "These energies put the crystal 17 meV per atom above its competing phases of other formulas, which is within the functional's error, so it is taken as level with them, which narrows the chemical potentials' range or fixes them.", "At a charge of −1 the extra electrons spread widely from each of the search's usual starting structures that settled in PBEsol, whose conduction band lies too low. So three distorted starting structures were relaxed again at a k-point where that band lies 0.15 eV higher. None gave a settled structure with those electrons localised in the gap. A DX centre isn't ruled out."]}, "run_times": {"this_property": ["Our DFT code, r²SCAN single point, 2 runs (4 atoms): 4 s (64 k-points) and 8 s (256 k-points) on 4 vCPUs (Intel Xeon 6975P-C).", "Our DFT code, r²SCAN single point with band energies, 3 runs (4 atoms, 196 k-points): from 5 s (bands at 3 k-points) to 24 s (bands at 98 k-points) on 4 vCPUs, summing to 34 s.", "Our DFT code, HSE06 single point (4 atoms, 108 k-points): 27 s on 16 vCPUs (AMD EPYC).", "Our DFT code, r²SCAN DFPT Γ-point phonons, permittivity and Born charges with their ground state (4 atoms, 256 k-points, further k-points of its own for the field's response): 2.1 min on 4 vCPUs (Intel Xeon 6975P-C).", "pydefect, finite-size charge corrections, 8 runs: 2 s each on 4 vCPUs (AMD EPYC), summing to 16 s.", "Its runs, timed or not, include those on the perfect crystal, and any on an element, but not those behind its hull of competing phases."]}}